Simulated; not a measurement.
{"formula": "Cs3Tb2DyS6", "space_group": "C2/m", "property": "point defect", "of": {"defect": "interstitial H"}, "method": {"name": "r²SCAN+rVV10 supercell at one k-point, searched from several starting structures in PBEsol, corrected for its size, and set against HSE06's band edges", "program": "VASP 6.6.1, with our DFT code for the band edges and the permittivity, and pydefect 0.10.1 for the correction", "known_error": "Hydrogen's levels were 0.07 eV from measured ones on average in eight semiconductors; formation energies were 0.5 eV off for Schottky and Frenkel pairs, nearly all in halides, and a like calculation of neutral oxygen vacancies was 0.8 eV off."}, "notes": ["Charges from +1 to −1 were calculated, in a supercell of 48 atoms whose images lie 11.7 Å apart. There, at one mean-value k-point, away from Γ, VASP relaxed twelve defect structures with PBEsol, and then, with r²SCAN+rVV10, the best at each charge that the defect held. A relaxation stops, often at its first step in the second functional, once it is predicted to gain under 4 meV more in the first or 8 meV in the second, and that gain is counted. One that runs out of steps may have up to 50 meV left. The size correction (after Kumagai and Oba) uses a static permittivity of 8.8 to 13.4 by axis.", "Only its likeliest places were calculated, so a lower one may have been missed. Only the nearest neighbours are listed, so longer bonds may be left out. HSE06 often makes so wide a gap too narrow, by a few tenths of an eV or, in the widest, by over 2 eV, so levels may lie further from one edge or both than is given, and one just inside the true gap may be missed. The edges' error also passes into the formation energies of charged states, and of those with a shallow or localised carrier.", "The remaining notes are on the crystal's structure and ground state.", "Tb and Dy are calculated as trivalent, with their 4f electrons held in the core, so those moments and levels are left out. Their PAW files are pslibrary's, regenerated with an added f projector that was set by agreement with VASP.", "The gap in r²SCAN+rVV10 is usually too narrow, but the 4f levels that are left out, above all Pr's and Tb's, can really lie inside a wide gap, and make the real one narrower still."], "values": {"host_band_gap_eV": 2.99, "stable_charges": [1, -1], "transition_levels": [{"charges": "+1/-1", "above_valence_band_eV": 2.01, "below_conduction_band_eV": 0.98}], "formation_energy_with_fermi_level_at_valence_band_top_eV": {"+1": -0.01, "-1": 4.01}, "formation_energy_with_fermi_level_in_mid_gap_eV": 1.49, "growth_for_these_energies": {"favours_the_defect": "most", "chemical_potentials_from_elements_at_0_K_eV": {"H": -0.71}, "in_equilibrium_with": ["H₂ gas at 1000 K and 1 bar"]}}, "structure": {"cell": {"a": 7.043, "b": 12.2, "c": 8.36, "beta": 106.31}, "sites": [["Cs", "2a", 0, 0, 0], ["Cs", "4g", 0, 0.3331, 0], ["Tb", "4h", 0, 0.1666, 0.5], ["Dy", "2d", 0, 0.5, 0.5], ["S", "4i", 0.2291, 0, 0.6835], ["S", "8j", 0.2271, 0.334, 0.6833]], "relaxed_in": "r²SCAN+rVV10", "starting_structure": "a calculated one from the Alexandria database"}, "ground_state": {"method": "r²SCAN+rVV10", "program": "our DFT code", "energy_above_hull_meV_per_atom": 3, "magnetic_order_without_4f_moments": "none"}, "notes_on_the_results": {"notes": ["Aligned by the mean electrostatic potential, HSE06's valence-band top lies 0.37 eV below r²SCAN+rVV10's, and its conduction-band bottom 0.22 eV above r²SCAN+rVV10's, whose gap is 2.40 eV with the supercell's settings. The 4f electrons of Tb and Dy are held in the core, so any band edge, level or trapping that they would bring is left out. Unless it is said below, a deep level stays put while those edges move, so its depth changes by that edge's shift.", "The level (+1/−1) takes more than one electron at once (negative U), and there the charge 0 lies 0.27 eV higher with its electron self-trapped (and its self-interaction taken out).", "At a charge of +1, it has 1 S at 1.37 Å. At a charge of −1, it has 1 Tb at 2.11 Å and 3 Cs at 2.72 Å.", "The following capture's numbers are only for information, and aren't settled, since one of its two states is never stable. At a charge of 0 the defect can capture a hole from the valence-band top, which frees 2.28 eV. The atoms then move, by 4.7 amu^½ Å in mass-weighted distance, and give 1.45 eV to phonons, so the emission peaks at 0.83 eV. Of that relaxation, 0.21 eV is the correction for the cell's size, mostly for the ions' polarisation beyond it. The motion and its forces are only those within the cell. By the forces that set off that motion, the phonons' mean energy is 113 meV, and so the Huang–Rhys factor is 13. That makes the band 0.95 eV wide at half its height in the cold, and 0.97 eV at 300 K. The two states' parabolas cross 0.12 eV up, which is the classical barrier to capture without light. Any error in HSE06's gap passes into these energies. This capture is at the level (+1/0), 2.28 eV above the valence-band top and 0.71 eV below the conduction-band bottom. That isn't among the levels above, since the state at a charge of 0 misses being stable by 0.27 eV where it comes nearest. In that state the electron traps itself. 30% of its orbital is on one S, with 20% on one H and 13% on one Dy nearby. The S's bond to H, of 1.37 Å, lengthens by 0.35 Å, its 2 bonds to Tb, of 2.88 to 3.01 Å, shorten by between 0.07 and 0.20 Å, its bond to Dy, of 3.10 Å, shortens by 0.21 Å, and its 3 bonds to Cs, of 3.44 to 3.52 Å, shorten by 0.02 Å.", "With the Fermi level at the valence-band top, the formation energy is 2.27 eV at a charge of 0. By these runs that charge is never stable.", "H₂ is taken as no richer than at 1000 K and 1 bar, and all else is at 0 K. Steam and hydrogen's other gaseous compounds are counted only as solids at 0 K, so in a crystal that hydrogen reduces easily the true formation energy is higher. With the Fermi level less than 0.01 eV above the valence-band top its energy is below zero, so it would form until it had pushed the Fermi level back."]}, "run_times": {"this_property": ["Our DFT code, r²SCAN single point, 2 runs (12 atoms): 14 s (30 k-points) and 31 s (108 k-points) on 4 vCPUs (Intel Xeon).", "Our DFT code, r²SCAN single point with band energies, 2 runs (12 atoms, 30 k-points): 10 s (bands at 51 k-points) and 17 s (bands at 77 k-points) on 16 vCPUs (Intel Xeon).", "Our DFT code, r²SCAN single point with band energies, 2 runs (12 atoms): 23 s (4×4×4 k-mesh, bands at 4 k-points) and 28 s (30 k-points, bands at 36 k-points) on 4 vCPUs (Intel Xeon).", "Our DFT code, HSE06 single point with band energies (12 atoms, 30 k-points, bands at 3 k-points): 3.1 min on 16 vCPUs (Intel Xeon).", "Our DFT code, r²SCAN DFPT Γ-point phonons, permittivity and Born charges with their ground state (12 atoms, 48 k-points, 4×4×4 k-mesh for the field's response in a reduced basis, 288-point k-mesh for the sum of the electric susceptibility): 9.8 min on 16 vCPUs (Intel Xeon).", "pydefect, finite-size charge corrections, 17 runs: 1 to 2 s each on 4 vCPUs (AMD EPYC), summing to 20 s.", "Its runs, timed or not, include those on the perfect crystal, and any on an element, but not those behind its hull of competing phases."]}}